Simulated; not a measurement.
{"formula": "Ag2ZnGeS4", "space_group": "Pmn2_1", "property": "elastic stiffness", "method": {"name": "r²SCAN, from the stresses under strains of about 1% with the atoms relaxed, at 0 K", "program": "dft", "known_error": "In our tests of r²SCAN on semiconductors and insulators without moments, the bulk modulus was typically 6% from the measured one (167 crystals), and the shear modulus 4%, mostly too high (57)."}, "notes": ["The constants are the independent ones, in Voigt's notation, with x along a and y in the plane of a and b.", "The first three moduli are a polycrystal's, as Hill's means of Reuss's and Voigt's bounds, and they give the sound speeds and the Debye temperature. The hydrostatic bulk modulus is a single crystal's, in the limit of zero pressure. The minimum conductivity is Cahill's estimate of what vibrations alone would carry in the same solid fully disordered, at high temperature, and isn't the crystal's.", "An elastically stable crystal can still have unstable vibrations.", "The remaining notes are on the crystal's structure and ground state.", "r²SCAN puts Cu's and Ag's filled d levels too high, so such a compound's gap is typically 0.6 to 1.1 eV too narrow, and can close."], "caution": "The crystal's structure or ground state is in some doubt; see the notes after the results.", "values": {"bulk_modulus_GPa": 64.0, "shear_modulus_GPa": 19.9, "young_modulus_GPa": 54.1, "poisson_ratio": 0.36, "elastically_stable": true, "elastic_constants_GPa": {"C11": 92.5, "C12": 46.5, "C13": 36.2, "C22": 96.1, "C23": 54.8, "C33": 117, "C44": 15.3, "C55": 17.2, "C66": 15.5}, "density_g_per_cm3": 4.66, "hydrostatic_bulk_modulus_GPa": 63.6, "bulk_modulus_bounds_GPa": [63.6, 64.5], "shear_modulus_bounds_GPa": [19.0, 20.8], "universal_anisotropy_index": 0.5, "bulk_over_shear_modulus": 3.22, "young_moduli_along_x_y_z_GPa": [68.9, 59.7, 84.3], "linear_compressibilities_along_x_y_z_per_TPa": [6.79, 4.7, 4.25], "longitudinal_sound_speed_km_per_s": 4.41, "transverse_sound_speed_km_per_s": 2.07, "mean_sound_speed_km_per_s": 2.33, "debye_temperature_K": 249, "minimum_lattice_thermal_conductivity_W_per_m_K": 0.62}, "measured": ["Measured on Ag2ZnGeS4 (tetragonal): density 4.6799 g/cm³ (calculated from X-ray lattice parameters).", "Measured on Ag2ZnGeS4 (tetragonal): density 4.6799 g/cm³ (calculated from X-ray cell)."], "structure": {"cell": {"a": 7.454, "b": 7.086, "c": 6.503}, "sites": [["Ag", "4b", 0.242, 0.1668, 0], ["Zn", "2a", 0, 0.3572, 0.4791], ["Ge", "2a", 0, 0.6607, 0.9846], ["S", "2a", 0, 0.3774, 0.8408], ["S", "2a", 0, 0.6516, 0.3269], ["S", "4b", 0.2446, 0.823, 0.8866]], "relaxed_in": "r²SCAN", "starting_structure": "a calculated one from the Alexandria database"}, "ground_state": {"method": "r²SCAN", "program": "dft", "energy_above_hull_meV_per_atom": 13, "magnetic_order": "none"}, "notes_on_the_results": {"notes": ["The remaining notes are on the crystal's structure and ground state.", "The crystal lies 13 meV per atom above another structure of this formula, one from the Materials Project in space group I-4."]}, "run_times": {"this_property": ["r²SCAN relaxation in a fixed cell for the elastic constants, 7 runs (16 atoms, 54 k-points): from 14 s (2 steps) to 27 s (5 steps) on 16 vCPUs (AMD EPYC), summing to 2.7 min."]}}